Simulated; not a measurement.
{"formula": "MoAl6", "space_group": "Cmcm", "property": "electric field gradients and quadrupole couplings", "method": {"name": "r²SCAN", "program": "dft", "known_error": "In our tests on 74 crystals, 83 quadrupole couplings of various elements lay typically 10% from the measured ones, and within 25% four times in five, though small ones can be far off."}, "notes": ["The gradients are for atoms at rest. Vzz is the tensor's principal value of largest size. A coupling is the size of eQVzz/h, for the isotope's tabulated quadrupole moment Q (Stone, IAEA, INDC(NDS)-0833, 2021). A site's number counts its element's sites in the structure's order."], "caution": "Some of these results are doubtful; see the notes after them.", "structure": {"cell": {"a": 7.665, "b": 6.755, "c": 8.981}, "sites": [["Mo", "4c", 0, 0.0483, 0.25], ["Al", "8e", 0.1745, 0, 0], ["Al", "8f", 0, 0.374, 0.1036], ["Al", "8g", 0.1801, 0.7124, 0.25]], "relaxed_in": "r²SCAN", "starting_structure": "a calculated one from the Alexandria database"}, "values": {"sites": {"Mo": {"Vzz_1e21_V_per_m2": -2.2, "asymmetry": 0.54, "isotope": "95Mo", "quadrupole_coupling_size_MHz": 1.17, "highest_NQR_line_MHz": 0.334}, "Al1": {"Vzz_1e21_V_per_m2": 4.02, "asymmetry": 0.71, "Vzz_axis": "at 87° to its shortest bond (to Mo)", "isotope": "27Al", "quadrupole_coupling_size_MHz": 14.3, "highest_NQR_line_MHz": 3.95}, "Al2": {"Vzz_1e21_V_per_m2": -3.54, "asymmetry": 0.01, "Vzz_axis": "towards a neighbouring Mo", "isotope": "27Al", "quadrupole_coupling_size_MHz": 12.6, "highest_NQR_line_MHz": 3.77}, "Al3": {"Vzz_1e21_V_per_m2": -4.65, "asymmetry": 0.34, "Vzz_axis": "at 16° to its shortest bond (to Mo)", "isotope": "27Al", "quadrupole_coupling_size_MHz": 16.5, "highest_NQR_line_MHz": 4.83}}}, "ground_state": {"method": "r²SCAN", "program": "dft", "energy_above_hull_meV_per_atom": 120, "magnetic_order": "none"}, "notes_on_the_results": {"notes": ["By Löwdin's projections, Al1's p orbital along the axis of Vzz holds 0.57 electrons, and the two across it 0.75 each on average; Al2's p orbital along the axis of Vzz holds 0.79 electrons, and the two across it 0.65 each on average; Al3's p orbital along the axis of Vzz holds 0.81 electrons, and the two across it 0.59 each on average. These counts move charge from anions to cations, so they compare only between sites with like neighbours, and to about 0.03 electron. In our tests such counts followed large changes of a gradient, but not always those of about 10%.", "At Mo, a coarser mesh of k-points may change the gradient by up to a quarter, or by 0.04 × 10²¹ V/m² where it is small."]}, "run_times": {"this_property": ["r²SCAN single point with electric field gradients, 2 runs (14 atoms): 6 s (400 k-points) and 12 s (800 k-points) on 16 vCPUs (Intel Xeon).", "r²SCAN single point (14 atoms, 400 k-points): 9 s on 16 vCPUs (Intel Xeon).", "Together these used 7.2 vCPU-minutes."]}}